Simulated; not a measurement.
{"formula": "Ni4PdCu3", "space_group": "P2/c", "property": "a calculation that gave no result", "of": {"calculation": "a search for hops corrected by DFT", "settings": {"ion": "Ni", "by": "interstitial", "directions": 1}}, "method": {"name": "a search for hops corrected by DFT, for the crystal as relaxed in r²SCAN", "program": "UPET 0.3.1, and the DFT code"}, "notes": ["The remaining notes are on the crystal's structure and ground state.", "r²SCAN can give a metal moments that are too large, or that the real one lacks, and can choose the wrong order."], "caution": "The crystal's structure or ground state is in some doubt; see the notes after the results.", "structure": {"cell": {"a": 4.348, "b": 5.132, "c": 8.385, "beta": 100.87}, "sites": [["Ni", "2e", 0, 0.1179, 0.25], ["Ni", "2f", 0.5, 0.8901, 0.25], ["Ni", "4g", 0.2498, 0.1146, 0.0016], ["Pd", "2e", 0, 0.6264, 0.25], ["Cu", "2f", 0.5, 0.366, 0.25], ["Cu", "4g", 0.2589, 0.3701, 0.5009]], "relaxed_in": "r²SCAN", "starting_structure": "a calculated one from the Alexandria database"}, "ground_state": {"method": "r²SCAN", "program": "dft", "energy_above_hull_meV_per_atom": 89, "magnetic_order": "ferromagnetic", "kind_of_order_is_decided_in_this_method": false}, "notes_on_the_results": {"notes": ["No barrier is given for interstitial Ni, since DFT didn't settle the saddle in 10 steps from the learned potential's structure. The search ran in the learned potential PET-OMat, in a supercell of 64 atoms that repeats every 10.1 Å, with the crystal's lattice held. The interstitial is neutral, since the crystal is a metal. As the potential relaxes it in this supercell, without DFT, the interstitial can rest in several forms. Form A is a pair of Ni atoms 2.04 Å apart that share one Ni3 site. Form B, which is 0.14 eV higher, is a pair of Ni atoms 3.56 Å apart that share one Ni3 site (1 atom of Cu has moved 1.9 Å). Form C, which is 0.41 eV higher, is a pair of Ni atoms 2.03 Å apart that share one Ni1 site. Form D, which is 0.56 eV higher, is a pair of Ni atoms 2.02 Å apart that share one Ni3 site. In r²SCAN, form A is the lowest, and form B is 0.12 eV higher, form C is 0.43 eV higher and form D is 0.57 eV higher. Energies are counted from the interstitial's lowest form, and the potential's values, in the same supercell, are in brackets. Those values, all of the potential's other figures below and the lengths of the hops come from structures that the potential relaxed and DFT didn't. The interstitial's hops calculated in r²SCAN are one from form A to form C, in which 3 atoms move together, by 1.08, 1.07 and 1.03 Å, with its saddle at 0.43 eV (0.41); one from form A to form D, in which 4 atoms move together, by 2.01, 1.97, 1.07 and 0.94 Å, at 0.67 eV (0.69); one from form A to form D, in which 4 atoms move together, by 1.96, 1.84, 1.08 and 1.07 Å, at 0.69 eV (0.70); one from form A to form A, in which 3 atoms move together, by 2.41, 1.07 and 0.97 Å, at 1.10 eV (0.91). DFT's steps broke off before they had settled the saddle at 1.10 eV, so that energy is only the last step's, and is no result. For the lowest interstitial, the form that is 0.12 eV higher, the form that is 0.43 eV higher, the form that is 0.57 eV higher, the saddle at 0.43 eV, the saddle at 0.69 eV and the saddle at 0.67 eV, DFT's energy is that of a structure which the potential relaxed and DFT didn't. The potential's own energies, on structures that it relaxed and DFT didn't, give 0.70 eV in this supercell. Taken as they stand, DFT's give a path along a at 0.69 eV. That figure comes from a run that broke down, so it is no result. For such a defect a potential can be much farther from DFT than for a simple ion in a salt. In the supercell the potential has 0.91 eV for the saddle that limits its own easiest path, and on the same structures, with no atom moved, a second potential, MACE-MPA-0, has 0.92 eV.", "The remaining notes are on the crystal's structure and ground state.", "The magnetic order is undecided, since the lowest states are too close to rank with confidence."]}, "run_times": {"this_calculation": ["The learned potential PET-OMat, relaxations and nudged elastic bands for an interstitial's hops, then single points of the smaller cell in MACE-MPA-0 (65 atoms, at least 34 paths, minima and saddles relaxed again with 257 atoms): 2.9 h on 16 vCPUs (AMD EPYC).", "The learned potential PET-OMat, finite-difference Hessian to precondition DFT's steps, 8 runs (65 atoms): 32 to 52 s each on 4 vCPUs, summing to 6.2 min.", "r²SCAN single point, 18 runs (65 atoms, 4×4×4 k-mesh, spin-polarised): 13 to 33 min each on 16 vCPUs (Intel Xeon), summing to 5.7 h.", "Together these used 139 vCPU-hours."]}}